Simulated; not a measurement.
{"formula": "In4GeSe4", "space_group": "Pa-3", "property": "band gap", "method": {"name": "HSE06, without phonons or spin–orbit coupling, but for the values that name the coupling", "program": "dft", "known_error": "In our tests on 150 semiconductors to which it gave 1 to 4 eV, HSE06 missed the measured gap by 0.3 eV on average, and was up to about 1 eV too narrow in ionic ones."}, "notes": ["In our tests on 16 gaps under 4 eV, HSE06 with the coupling was 0.2 eV narrower than measured on average, and it can be 1 eV narrower in an ionic crystal."], "structure": {"cell": {"a": 12.564}, "sites": [["In", "8c", 0.2207, 0.2207, 0.2207], ["In", "24d", 0.0403, 0.5604, 0.7216], ["Ge", "8c", 0.0997, 0.0997, 0.0997], ["Se", "8c", 0.4252, 0.4252, 0.4252], ["Se", "24d", 0.073, 0.7389, 0.1692]], "relaxed_in": "r²SCAN+rVV10", "starting_structure": "a calculated one from the Materials Project"}, "values": {"band_gap_eV": 1.52, "gap_type": "direct", "valence_top_at": "Γ", "conduction_bottom_at": "Γ", "least_direct_gap_eV": 1.52, "band_gap_with_spin_orbit_eV": 1.41}, "ground_state": {"method": "r²SCAN+rVV10", "program": "dft", "energy_above_hull_meV_per_atom": 6, "band_gap_eV": 1.16, "magnetic_order": "none"}, "notes_on_the_results": {"notes": ["HSE06 with spin–orbit coupling wasn't run, since it would probably need more memory than a run is given here.", "The gap with spin–orbit coupling is HSE06's, less the 0.11 eV that the coupling takes from the gap in r²SCAN on this structure."]}, "run_times": {"this_property": ["HSE06 single point with band energies (72 atoms, 4 k-points, bands at 1 k-point): 60 s on 32 vCPUs (AMD EPYC).", "r²SCAN single point, 2 runs (72 atoms): 13 s (2×2×2 k-mesh) and 15 s (3×3×3 k-mesh) on 16 vCPUs (AMD EPYC).", "r²SCAN single point with band energies, 2 runs (72 atoms, 2×2×2 k-mesh): 16 s (bands at 2 k-points) and 54 s (bands at 6 k-points) on 16 vCPUs.", "r²SCAN+SOC single point with band energies (72 atoms, 2×2×2 k-mesh, with a search for the band edges over many further k-points): 2.1 min on 16 vCPUs (AMD EPYC).", "Together these used 91 vCPU-minutes.", "Of these, the runs added for a study of the band edges with spin–orbit coupling (methods run: r²SCAN, r²SCAN+SOC) used 59 vCPU-minutes.", "A calculation may also rest on runs that weren't added for it."]}}